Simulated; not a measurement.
{"formula": "Ba3Hf2S7", "space_group": "Cmmm", "property": "Bader charges", "method": {"name": "r²SCAN+rVV10, with Bader's analysis of the density", "program": "our DFT code", "known_error": "In our tests on over 100 crystals, our DFT code's and VASP's mean charges of an element differed by 0.01 e in the median, and by about 0.3 e at most, in perchlorates, where our DFT code's match a calculation with all the electrons."}, "notes": ["Sites are numbered by element in the order of the structure's list, and are given only where an element's atoms differ by 0.05 e or more.", "A Bader charge is not an oxidation state: in a salt it's usually smaller, and in an alloy it also counts how the atoms share the space.", "Our own script averages the atoms' charges, and gives any maximum of the density on a bond between two like atoms of a non-metal or metalloid to those atoms.", "The values leave out spin–orbit coupling."], "caution": "The crystal's structure or ground state is in some doubt; see the notes after the results.", "values": {"mean_charges_e": {"Ba": 1.53, "Hf": 2.24, "S": -1.29}, "charges_of_unlike_sites_e": {"Ba1": 1.56, "Ba2": 1.51}, "mean_basin_volumes_Å3": {"Ba": 27.8, "Hf": 11.7, "S": 28.8}}, "structure": {"cell": {"a": 5.012, "b": 25.292, "c": 4.871}, "sites": [["Ba", "2a", 0, 0, 0], ["Ba", "4i", 0, 0.1821, 0], ["Hf", "4j", 0, 0.3982, 0.5], ["S", "2c", 0.5, 0, 0.5], ["S", "4i", 0, 0.4015, 0], ["S", "4j", 0, 0.0959, 0.5], ["S", "4j", 0, 0.3001, 0.5]], "relaxed_in": "r²SCAN+rVV10", "starting_structure": "a calculated one from the Alexandria database"}, "ground_state": {"method": "r²SCAN+rVV10", "program": "our DFT code", "energy_above_hull_meV_per_atom": 75, "magnetic_order": "none"}, "notes_on_the_results": {"notes": ["The remaining notes are on the crystal's structure and ground state.", "Another structure of this formula, one built by analogy with a form of Ba₃Zr₂S₇, in space group I4/mmm, lies 70 meV per atom below the crystal.", "At its size, the gap in r²SCAN+rVV10 is typically 20 to 40% too narrow, by our tests, and can be under half the real one."]}, "run_times": {"this_property": ["Our DFT code, r²SCAN+rVV10 single point with Bader charges (12 atoms, 128 k-points): 32 s on 4 vCPUs (AMD EPYC)."]}}